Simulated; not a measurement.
{"formula": "Rb2Pt3ZrS6", "space_group": "Fmmm", "property": "relaxed structure and formation energy", "method": {"name": "r²SCAN", "program": "our DFT code", "known_error": "On compounds other than oxides and halides in our tests, it missed measured formation enthalpies by 0.06 eV per atom and volumes by 1.6% on average. Its competing phases and elements may have used any of our builds. Put on one zero, their energies agreed within 0.13 meV per atom in nine of ten, but about one magnetic run in fifty ended in another state."}, "notes": ["A learned potential took the relaxation's first steps, and DFT finished it. No distortion of lower symmetry was looked for, except any that an order of spins or orbitals brings, so the crystal may be unstable against one.", "The values with spin–orbit coupling rest on a further run, with no atom moved. All the others leave it out. In our tests on six compounds, our DFT code and VASP differed by 0.01 eV per atom on average in the coupling's effect on the formation energy.", "The hull is built from a list of measured and predicted phases of these elements, in the same method. Most of those were relaxed by a learned potential and then loosely by DFT, which in a few left the potential's cell as it was.", "In our tests the cohesive energies of 22 transition metals missed by 0.4 eV per atom on average, and a compound carries its elements' errors in proportion.", "A label such as Rb1 counts that element's sites, in the structure's order.", "The formation energy is relative to bcc Rb, fcc Pt, ω-Zr (lower in r²SCAN than its usual form) and orthorhombic S₈.", "Our list of phases has no other structure of this formula, so none was compared.", "The gap in r²SCAN is typically 20 to 30% too narrow, by our tests."], "values": {"formation_energy_eV_per_atom": -1.19, "energy_above_hull_meV_per_atom": 0, "cohesive_energy_eV_per_atom": 4.69, "band_gap_eV": 1.2, "gap_is_direct": false, "least_direct_gap_eV": 1.4, "density_g_per_cm3": 5.82, "volume_Å3_per_atom": 24.74, "magnetic_order": "none", "formation_energy_with_spin_orbit_eV_per_atom": -1.176, "band_gap_with_spin_orbit_eV": 1.13, "least_direct_gap_with_spin_orbit_eV": 1.28, "dimensions_of_bonding": 3, "is_polar": false, "nearest_neighbours_Å": {"Pt–S": 2.34, "Zr–S": 2.59, "Rb–S": 3.29}, "neighbours": {"Rb1": "8 S at 3.29 Å", "Rb2": "10 S (2 at 3.63, 4 at 3.66 and 4 at 4.06 Å) and 6 Pt (4 at 4.07 and 2 at 4.09 Å)", "Pt1 and Pt2": "4 S at 2.34 to 2.36 Å, 3 Pt at 3.19 to 3.32 Å and 2 Zr at 3.24 to 3.28 Å [PtS₄ square, angles 82 to 97°]", "Zr": "6 S (4 at 2.59 and 2 at 2.61 Å) and 6 Pt (4 at 3.24 and 2 at 3.28 Å) [ZrS₆ trigonal prism]", "S1 and S2": "2 Pt at 2.34 to 2.36 Å, 1 Zr at 2.59 to 2.61 Å and 3 Rb at 3.29 to 4.06 Å"}, "shortest_distances_of_other_pairs_Å": {"Rb–Pt": 4.0}, "lowest_mixture_of_other_formulas": [{"formula": "PtS", "space_group": "P4_2/mmc", "share_of_atoms": 0.5, "formation_energy_eV_per_atom": -0.546, "structure_is_from": "the Materials Project"}, {"formula": "Rb2ZrS3", "space_group": "C2/c", "share_of_atoms": 0.5, "formation_energy_eV_per_atom": -1.733, "structure_is_from": "Alexandria"}], "energy_above_that_mixture_meV_per_atom": -51}, "structure": {"cell": {"a": 9.703, "b": 14.538, "c": 16.835}, "sites": [["Rb", "8f", 0.25, 0.25, 0.25], ["Rb", "8h", 0, 0.1729, 0], ["Pt", "8g", 0.3327, 0, 0], ["Pt", "16n", 0.1666, 0, 0.1638], ["Zr", "8i", 0, 0, 0.3333], ["S", "16m", 0, 0.1057, 0.2077], ["S", "32p", 0.1832, 0.1068, 0.3963]], "relaxed_in": "r²SCAN", "before_relaxation": {"source": "a guess, made by putting other elements into another crystal's structure, and relaxing or resizing it with learned potentials", "space_group": "Fmmm", "cell": {"a": 9.68, "b": 14.583, "c": 16.799}, "sites": [["Rb", "8f", 0.25, 0.25, 0.25], ["Rb", "8h", 0, 0.1697, 0], ["Pt", "8g", 0.3383, 0, 0], ["Pt", "16n", 0.1689, 0, 0.1652], ["Zr", "8i", 0, 0, 0.3321], ["S", "16m", 0, 0.1061, 0.2061], ["S", "32p", 0.1825, 0.107, 0.396]]}}, "notes_on_the_results": {"notes": ["Through its 4 S, each Pt shares edges with 2 Pt and 2 Zr. Through its 6 S, Zr shares edges with 6 Pt. That count leaves out Rb.", "The relaxed crystal is itself among the listed phases, one built by analogy with a form of Rb₂Pt₃US₆.", "No moments survive from a start with parallel spins.", "The band gap is indirect, from a point near k = (0.67, 0, 0) to Γ. The least direct gap lies at Γ. Here k is in the reciprocal axes of the conventional cell."]}, "run_times": {"relaxation_and_ground_state": ["The learned potential PET-MAD, first guess at the structure, which DFT may not use (24 atoms): 11 s on 4 vCPUs (AMD EPYC).", "Our DFT code, r²SCAN single point, 2 runs (24 atoms, 16 k-points): 18 s and 28 s (spin-polarised) on 4 vCPUs (Intel Xeon).", "Our DFT code, r²SCAN single point (24 atoms, 72 k-points): 16 s on 16 vCPUs (Intel Xeon).", "Our DFT code, r²SCAN relaxation (24 atoms, 16 k-points, 5 steps): 6 s on 16 vCPUs (AMD EPYC).", "Our DFT code, r²SCAN single point with band energies, 3 runs (24 atoms, 16 k-points): from 22 s (bands at 33 k-points) to 31 s (bands at 49 k-points) on 16 vCPUs (Intel Xeon), summing to 76 s.", "Our DFT code, r²SCAN+SOC single point with band energies (24 atoms, 16 k-points, bands at 11 k-points): 36 s on 16 vCPUs (Intel Xeon).", "Together these used 40 vCPU-minutes."]}}